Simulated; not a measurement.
{"formula": "Na5InCl8", "space_group": "Cmmm", "property": "relaxed structure and formation energy", "method": {"name": "r²SCAN+rVV10", "program": "dft"}, "notes": ["A learned potential took the relaxation's first steps, and DFT finished it. No distortion of lower symmetry was looked for, except any that an order of spins or orbitals brings, so the crystal may be unstable against one.", "The hull is built from a list of measured and predicted phases of these elements, in the same method. Most of those were relaxed by a learned potential and then loosely by DFT, which in a few left the potential's cell as it was.", "A label such as Na1 counts that element's sites, in the structure's order.", "The formation energy is relative to bcc Na, fcc In and Cl₂ molecules.", "Our list of phases has no other structure of this formula, so none was compared.", "The gap of a halide in r²SCAN+rVV10 is typically 25 to 35% too narrow, by our tests."], "structure": {"cell": {"a": 7.794, "b": 11.107, "c": 7.891}, "sites": [["Na", "2a", 0, 0, 0], ["Na", "8m", 0.25, 0.25, 0.2402], ["In", "2d", 0, 0, 0.5], ["Cl", "4i", 0, 0.2452, 0], ["Cl", "4j", 0, 0.2312, 0.5], ["Cl", "8o", 0.2291, 0, 0.2743]], "relaxed_in": "r²SCAN+rVV10", "before_relaxation": {"source": "a calculated one, made by putting other elements into a structure from the Materials Project or the Crystallography Open Database and relaxing it with the learned potential PET-OMat", "space_group": "Cmmm", "cell": {"a": 8.053, "b": 11.391, "c": 8.101}, "sites": [["Na", "2a", 0, 0, 0], ["Na", "8m", 0.25, 0.25, 0.2387], ["In", "2d", 0, 0, 0.5], ["Cl", "4i", 0, 0.2423, 0], ["Cl", "4j", 0, 0.2272, 0.5], ["Cl", "8o", 0.2233, 0, 0.2765]]}}, "values": {"formation_energy_eV_per_atom": -1.951, "energy_above_hull_meV_per_atom": 3, "cohesive_energy_eV_per_atom": 3.29, "band_gap_eV": 4.34, "gap_is_direct": false, "least_direct_gap_eV": 4.41, "density_g_per_cm3": 2.5, "volume_Å3_per_atom": 24.4, "magnetic_order": "none", "dimensions_of_bonding": 3, "is_polar": false, "nearest_neighbours_Å": {"In–Cl": 2.52, "Na–Cl": 2.72}, "neighbours": {"Na1": "6 Cl (2 at 2.72 and 4 at 2.81 Å) [NaCl₆ octahedron, angles 79 to 101°]", "Na2": "6 Cl (2 at 2.72, 2 at 2.79 and 2 at 2.84 Å) [NaCl₆ octahedron, angles 79 to 97°]", "In": "6 Cl (4 at 2.52 and 2 at 2.57 Å) [InCl₆ octahedron]", "Cl1": "5 Na at 2.72 Å", "Cl2": "1 In at 2.57 Å and 4 Na at 2.84 Å", "Cl3": "1 In at 2.52 Å and 3 Na (2 at 2.79 and 1 at 2.81 Å)"}, "shortest_distances_of_other_pairs_Å": {"Na–Na": 3.79, "Na–In": 3.95}, "lowest_mixture_of_other_formulas": [{"formula": "Na3InCl6", "space_group": "P-31c", "share_of_atoms": 0.714, "formation_energy_eV_per_atom": -1.877, "structure_is_from": "the Materials Project"}, {"formula": "NaCl", "space_group": "Fm-3m", "share_of_atoms": 0.286, "formation_energy_eV_per_atom": -2.147, "structure_is_from": "the Materials Project"}], "energy_above_that_mixture_meV_per_atom": 3}, "notes_on_the_results": {"notes": ["Through its 6 Cl, Na1 shares edges with 8 Na and 2 In. Through its 6 Cl, Na2 shares edges with 6 Na and 2 In, and corners with 6 Na (Na–Cl–Na 167 to 178°). Through its 6 Cl, In shares edges with 10 Na.", "No moments survive from a start with parallel spins.", "The band gap is indirect, from the zone-boundary point k = (0, 0, 0.5) to Γ. The least direct gap lies at Γ. Here k is in the reciprocal axes of the conventional cell."], "on_the_method": {"known_error": "On compounds with a large volume per atom in our tests, it missed measured formation enthalpies by 0.06 eV per atom and volumes by 1.7% on average. Its competing phases and elements may have used any of our builds. Put on one zero, their energies agreed within 0.13 meV per atom in nine of ten, but about one magnetic run in fifty ended in another state."}}, "run_times": {"relaxation_and_ground_state": ["The learned potential PET-MAD, first guess at the structure, which DFT may not use (14 atoms): 17 s on 4 vCPUs (AMD EPYC).", "r²SCAN+rVV10 single point, 2 runs (14 atoms): 18 s (36 k-points, spin-polarised) and 26 s (128 k-points) on 4 vCPUs (Intel Xeon).", "r²SCAN+rVV10 relaxation (14 atoms, 36 k-points, 5 steps): 10 s on 16 vCPUs (Intel Xeon).", "r²SCAN+rVV10 single point with band energies (14 atoms, 36 k-points, bands at 52 k-points): 7 s on 16 vCPUs (Intel Xeon).", "r²SCAN+rVV10 single point with band energies (14 atoms, 36 k-points, bands at 16 k-points): 9 s on 4 vCPUs (Intel Xeon).", "Together these used 9.2 vCPU-minutes."]}}